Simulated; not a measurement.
{"formula": "Mg2PdO4", "space_group": "Cmmm", "property": "surface energy and band edges", "of": {"face": "(1 1 0)", "termination": "half a plane of Mg, with 2 O at 1.32 Å beneath it as cut"}, "method": {"name": "r²SCAN on a slab, with HSE06 for the band edges that are marked so", "program": "dft", "known_error": "In our tests on ten faces, ionisation energies were on average 0.4 eV off in HSE06 and 0.8 in r²SCAN, and up to 1.1 and 1.7 too low (MgO), and seven faces' affinities 0.3 and 0.4 eV off on average, and up to 0.9 and 1.2; the surface energy is untested."}, "notes": ["The cut leaves half of one plane on each side, and a face that ends in a whole plane can have very different values.", "The cut breaks 19.3 Mg–O (2.12 to 2.13 Å) bonds per nm², for the two new faces together.", "The slab is bare and stoichiometric. A learned potential (PET-OMat) chose its cut and starting positions, from which r²SCAN relaxed it, with its middle held. A reconstruction may have been missed.", "The remaining notes are on the crystal's structure and ground state.", "In our tests on compounds of Rh, Ir, Pd, Pt or Au with oxygen or a halogen, the gap in r²SCAN was typically 30 to 50% narrower than HSE06's, which may itself be too wide."], "values": {"surface_energy_J_per_m2": 1.51, "ionisation_energy_eV": 3.62, "electron_affinity_eV": 1.64, "ionisation_energy_hse06_eV": 4.61, "electron_affinity_hse06_eV": 1.2, "gap_at_face_eV": 1.99, "tensile_surface_stress_averaged_over_directions_N_per_m": -1.1, "outer_atoms_move_out_from_slab_middle_A": {"Mg": -0.37}}, "structure": {"cell": {"a": 5.951, "b": 8.487, "c": 3.001}, "sites": [["Mg", "4e", 0.25, 0.25, 0], ["Pd", "2c", 0.5, 0, 0.5], ["O", "4g", 0.2777, 0, 0], ["O", "4j", 0, 0.2635, 0.5]], "relaxed_in": "r²SCAN", "starting_structure": "a guess, made by putting other elements into another crystal's structure, and relaxing or resizing it with learned potentials", "slab": {"atoms": 70, "thickness_A": 24.4, "surface_cell": {"a": 5.99, "b": 5.99, "gamma": 60.2}}}, "ground_state": {"method": "r²SCAN", "program": "dft", "energy_above_hull_meV_per_atom": 0, "magnetic_order": "none"}, "run_times": {"this_property": ["The learned potential PET-OMat, first guess at the structure, which DFT may not use (7 atoms): 9 s on 4 vCPUs (AMD EPYC).", "The learned potential PET-OMat, screening and relaxations of candidate slabs, 3 runs (at most 128 atoms): from 66 s (1 face) to 5.3 min (13 faces) on 16 vCPUs, summing to 7.5 min.", "r²SCAN relaxation in a fixed cell, 8 runs (cell with vacuum): from 12 s (35 atoms, 9 k-points, 5 steps) to 32 s (84 atoms, 12 k-points, 5 steps) on 16 vCPUs (AMD EPYC), summing to 2.6 min.", "r²SCAN single point, 11 runs: from 7 s (7 atoms, 168 k-points) to 44 s (28 atoms, 50 k-points, cell with vacuum) on 4 vCPUs (AMD EPYC), summing to 4.1 min.", "r²SCAN single point, 7 runs (cell with vacuum): from 12 s (42 atoms, 16 k-points) to 26 s (84 atoms, 14 k-points) on 16 vCPUs (AMD EPYC), summing to 2.4 min.", "r²SCAN single point with band energies, 4 runs (cell with vacuum): from 31 s (56 atoms, 16 k-points, bands at 24 k-points) to 57 s (84 atoms, 14 k-points, bands at 23 k-points) on 16 vCPUs (AMD EPYC), summing to 2.9 min.", "r²SCAN single point with band energies, 2 runs (7 atoms, bands at 1 k-point): 6 s (128 k-points) and 6 s (96 k-points) on 4 vCPUs (AMD EPYC).", "HSE06 single point with band energies (7 atoms, 128 k-points, bands at 2 k-points): 14 s on 16 vCPUs (AMD EPYC).", "HSE06 single point, 4 runs (cell with vacuum): from 31 s (28 atoms, 18 k-points) to 96 s (56 atoms, 8 k-points) on 16 vCPUs (AMD EPYC), summing to 3.6 min.", "Together these used 5.4 vCPU-hours.", "These runs were for 4 cuts of its faces together."]}}